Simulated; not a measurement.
{"formula": "ScHfRuCu", "space_group": "P4mm", "property": "electric field gradients and quadrupole couplings", "method": {"name": "r²SCAN", "program": "dft", "known_error": "In our tests on 74 crystals, 83 quadrupole couplings of various elements lay typically 10% from the measured ones, and within 25% four times in five, though small ones can be far off."}, "notes": ["The gradients are for atoms at rest. Vzz is the tensor's principal value of largest size. A coupling is the size of eQVzz/h, for the isotope's tabulated quadrupole moment Q (Stone, IAEA, INDC(NDS)-0833, 2021).", "Spin–orbit coupling is left out, which can move the gradients at and beside Hf. In our tests it moved some heavy elements' by next to nothing, and Bi's in Bi₂Se₃ by over half."], "caution": "Some of these results are doubtful; see the notes after them.", "structure": {"cell": {"a": 3.231, "c": 6.458}, "sites": [["Sc", "1a", 0, 0, 0], ["Hf", "1a", 0, 0, 0.4912], ["Ru", "1b", 0.5, 0.5, 0.2575], ["Cu", "1b", 0.5, 0.5, 0.7423]], "relaxed_in": "r²SCAN", "starting_structure": "a calculated one from the Alexandria database"}, "values": {"sites": {"Sc": {"Vzz_1e21_V_per_m2": -0.58, "asymmetry": 0.0, "isotope": "45Sc", "quadrupole_coupling_size_MHz": 3.08, "highest_NQR_line_MHz": 0.661}, "Hf": {"Vzz_1e21_V_per_m2": 4.79, "asymmetry": 0.0, "isotope": "177Hf", "quadrupole_coupling_size_MHz": 390, "highest_NQR_line_MHz": 83.6}, "Ru": {"Vzz_1e21_V_per_m2": 4.02, "asymmetry": 0.0, "isotope": "101Ru", "quadrupole_coupling_size_MHz": 44.7, "highest_NQR_line_MHz": 13.4}, "Cu": {"Vzz_1e21_V_per_m2": 0.29, "asymmetry": 0.0, "Vzz_axis": "along c (towards a neighbouring Ru)", "isotope": "63Cu", "quadrupole_coupling_size_MHz": 1.54, "highest_NQR_line_MHz": 0.768}}}, "ground_state": {"method": "r²SCAN", "program": "dft", "energy_above_hull_meV_per_atom": 74, "magnetic_order": "none"}, "notes_on_the_results": {"notes": ["By Löwdin's projections, Cu's d orbitals hold 9.66 electrons, and dxy + dx²−y² − (dxz + dyz)/2 − dz² is −0.01, with z along the axis of Vzz. These counts move charge from anions to cations, so they compare only between sites with like neighbours, and to about 0.03 electron. A positive imbalance makes Vzz more positive, but uneven p orbitals, which aren't counted, often outweigh it.", "At Sc, Hf and Ru, a coarser mesh of k-points may change the gradient by up to a quarter, or by 0.04 × 10²¹ V/m² where it is small."]}, "run_times": {"this_property": ["r²SCAN single point with electric field gradients (4 atoms, 14,872 k-points): 33 s on 16 vCPUs (AMD EPYC).", "r²SCAN single point with electric field gradients (4 atoms, 5,776 k-points): 37 s on 4 vCPUs (AMD EPYC).", "r²SCAN single point (4 atoms, 3,150 k-points): 39 s on 4 vCPUs (AMD EPYC).", "Together these used 14 vCPU-minutes."]}}